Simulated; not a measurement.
{"formula": "Sr3SnS4", "space_group": "I4/mmm", "property": "infrared spectrum", "method": {"name": "r²SCAN+rVV10, from the harmonic vibrations at Γ and the Born charges, with the response to a field in r²SCAN", "program": "dft", "known_error": "In our tests of r²SCAN on 200 measured infrared and Raman lines of 41 crystals, half of the frequencies were within 1.6% and nine in ten within 7%, soft ones worst, but no intensity was compared with a measurement."}, "notes": ["Only a few kinds of bond are examined in naming a mode's motion, so it may also stretch others.", "The lines are at their harmonic, transverse frequencies, and a negative one is imaginary. Stability away from Γ wasn't calculated. Intensities are areas, averaged over directions and for a mole of the formula as it's written. A relative one has the largest as 100, and is null where symmetry forbids the line. Brackets give the direction of the field that is absorbed. Only the main shares of the kinetic energy are given.", "The values leave out spin–orbit coupling.", "The remaining notes are on the crystal's structure and ground state.", "The gap in r²SCAN+rVV10 is typically 20 to 30% too narrow, by our tests.", "With spin–orbit coupling a gap in r²SCAN+rVV10 is usually too narrow, so it needn't be nearer the real one than the gap without."], "caution": "Some of these results are doubtful; see the notes after them.", "structure": {"cell": {"a": 5.963, "c": 11.948}, "sites": [["Sr", "2a", 0, 0, 0], ["Sr", "4d", 0, 0.5, 0.25], ["Sn", "2b", 0, 0, 0.5], ["S", "4c", 0, 0.5, 0], ["S", "4e", 0, 0, 0.2518]], "relaxed_in": "r²SCAN+rVV10", "starting_structure": "a calculated one from the Alexandria database"}, "values": {"infrared_active_lines": 9, "strongest_line_cm-1": null, "as_calculated_for_the_unstable_structure": {"strongest_line_cm-1": null, "its_intensity_km_per_mol": null, "total_intensity_km_per_mol": 4799, "highest_polar_longitudinal_frequency_cm-1": 286, "lines": [{"frequency_cm-1": -133, "symmetry": "Eu (⊥ c)", "relative_intensity": 100, "raman_active": false, "kinetic_energy": "S 78%, Sn 22%"}, {"frequency_cm-1": 71, "symmetry": "A2u (∥ c)", "relative_intensity": 13, "raman_active": false, "kinetic_energy": "Sn 72%, S 18%"}, {"frequency_cm-1": 76, "symmetry": "Eu (⊥ c)", "relative_intensity": 0, "raman_active": false, "kinetic_energy": "Sr 44%, Sn 35%, S 21%"}, {"frequency_cm-1": 100, "symmetry": "Eu (⊥ c)", "relative_intensity": 1, "raman_active": false, "kinetic_energy": "Sr 64%, Sn 19%, S 17%"}, {"frequency_cm-1": 114, "symmetry": "Eg", "relative_intensity": null, "raman_active": true, "kinetic_energy": "Sr 86%"}, {"frequency_cm-1": 129, "symmetry": "A2u (∥ c)", "relative_intensity": 0, "raman_active": false, "kinetic_energy": "Sr 87%"}, {"frequency_cm-1": 130, "symmetry": "B1g", "relative_intensity": null, "raman_active": true, "kinetic_energy": "Sr 100%"}, {"frequency_cm-1": 155, "symmetry": "A2u (∥ c)", "relative_intensity": 31, "raman_active": false, "kinetic_energy": "S 60%, Sr 37%", "motion": "stretches Sr–S"}, {"frequency_cm-1": 199, "symmetry": "A1g", "relative_intensity": null, "raman_active": true, "kinetic_energy": "S 100%"}, {"frequency_cm-1": 209, "symmetry": "Eu (⊥ c)", "relative_intensity": 48, "raman_active": false, "kinetic_energy": "S 76%, Sr 24%", "motion": "stretches Sr–S"}, {"frequency_cm-1": 223, "symmetry": "Eu (⊥ c)", "relative_intensity": 5, "raman_active": false, "kinetic_energy": "S 83%, Sr 17%", "motion": "stretches Sr–S"}, {"frequency_cm-1": 223, "symmetry": "B2u", "relative_intensity": null, "raman_active": false, "kinetic_energy": "S 100%", "motion": "stretches Sr–S"}, {"frequency_cm-1": 224, "symmetry": "A2u (∥ c)", "relative_intensity": 10, "raman_active": false, "kinetic_energy": "S 86%", "motion": "stretches Sr–S"}, {"frequency_cm-1": 225, "symmetry": "Eg", "relative_intensity": null, "raman_active": true, "kinetic_energy": "S 86%", "motion": "stretches Sr–S"}]}}, "ground_state": {"method": "r²SCAN+rVV10", "program": "dft", "energy_above_hull_meV_per_atom": 32, "magnetic_order": "none"}, "notes_on_the_results": {"notes": ["By symmetry, the optical modes are A1g + B1g + 2Eg, seen in Raman spectra alone; 4A2u + 5Eu, seen in infrared spectra alone; and B2u, seen in neither.", "The mode at 133i cm⁻¹ would give the strongest line if its frequency were real. No line or strength counts as a value, since the structure is unstable.", "The Born charges, as means over directions and each element's atoms, are 2.29 for Sr, 4.74 for Sn and −2.90 for S. A line's dipole needn't follow from the mean Born charges, since their principal values run from −5.70 to −1.97 for S.", "An imaginary frequency means that in r²SCAN+rVV10 the crystal would distort along that vibration. Moving the atoms along the vibration at 133i cm⁻¹ would lower the space group to Imm2 or Fmm2, or further, depending on how its components are combined."]}, "run_times": {"this_property": ["r²SCAN+rVV10 finite-difference Γ-point phonons with their ground state (8 atoms, 147 k-points): 58 s on 16 vCPUs (Intel Xeon).", "r²SCAN DFPT permittivity and Born charges with their ground state (8 atoms, 147 k-points, 588-point k-mesh for the density and further k-points of its own for the field's response): 27 s on 16 vCPUs (AMD EPYC).", "Together these used 23 vCPU-minutes."]}}